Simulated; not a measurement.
{"step": "Al(iPr-amd)(CH3)2* → Al(CH3)2* + iPr-amd*", "abbreviations": {"iPr-amd": "N,N'-diisopropylacetamidinate, C8H17N2"}, "face": "θ-CuAl₂(001)", "about": "Part of a network of reactions for the thermal atomic layer deposition of CuAl2 on itself. The slab was cut from the crystal at rev-vdW-DF2's lattice (a = 6.044, c = 4.870 Å), and is 7.1 Å thick, with its lowest 55% of atoms held and Al outermost. In rev-vdW-DF2 it had the lowest surface energy of 29 endings of 9 low-index faces that aren't polar, each in its smallest cell, at chemical potentials midway between those of the film's equilibria with its two neighbouring solids. In rev-vdW-DF2's tests of this slab with Cl, CO and an adatom, a finer k-mesh than the energies' moved an energy of adsorption by up to 0.07 eV (5.8%), a wider cell (where the site was the same) by 0.02 eV (1.8%), and more held layers by 0.10 eV (8.0%), where the percentages are of those energies' mean size. The film is taken to be this form of the crystal, though it may grow in another, or be amorphous.", "method": "Plane-wave PAW DFT in our DFT code. rev-vdW-DF2 made the structures and vibrations, from starts that learned potentials proposed, and r²SCAN+rVV10, optB88-vdW and RPBE are single points on those structures. optB88-vdW is close kin to rev-vdW-DF2, so their agreement shows little, and RPBE has no dispersion, so it binds large fragments too weakly. A star marks what is adsorbed. Each fragment is alone in its cell on a clean face, where a film that grows is crowded and rough. Energies are electronic, with no zero-point energy unless they say so. The slab is Al80Cu30, with its lowest 60 atoms held, in a cell of 1.83 nm² by 25 Å, with a dipole correction. Its k-mesh is 2×2 shifted for structures and 3×3 for energies, which are extrapolated from a Gaussian smearing of 0.2 eV. Each energy had a search for lower electronic states. rev-vdW-DF2's also tested for a magnet, and the other methods have spin only where it found one. Wavenumbers are with the slab held still, so by the reduced mass the stretch of a bond to one of its atoms is too low, by up to about half where that atom is much the lighter. Reactants and products are each at their lowest found, and apart, from runs that aren't among those timed here. Free molecules and solids were relaxed in rev-vdW-DF2 too, in cells and meshes of their own, and each method has one cutoff for them and the slab. Atoms count as bonded within 1.22 times the sum of their covalent radii plus 0.1 Å, and hollows of different stacking aren't told apart.", "search": "The learned potential PET-MAD began 32 scans, and refined the lowest, which it also tried at 24 other places. Another learned potential climbed from 32 copies of the lowest tops. DFT tried 4 of the lowest paths, and a lower one may exist. Moves between sites and conformers are taken to be faster than the step. One calculator jumped between all these structures, which is the likely cause of any warning on its trajectory's energy.", "known_errors": ["Against 15 barriers of small molecules on Ru, Rh, Ir and NiAl, derived from measurements (three are those of functionals that match molecular beams, one of them RPBE), the mean absolute error was 0.41 eV (46% of the mean size) in rev-vdW-DF2, 0.50 (55%) in r²SCAN+rVV10, 0.35 (39%) in optB88-vdW and 0.16 (18%) in RPBE. On average rev-vdW-DF2 put the 7 from the gas 0.56 eV (77%) too low, the 5 splittings on the surface 0.29 eV (31%) too low and the 3 recombinations 0.28 eV (22%) too high. In rev-vdW-DF2, 29 differences between them of over 0.2 eV (0.87 on average) were 58% off, and 86% had the right sign. So rev-vdW-DF2 missed our pass mark (0.2 eV and 25%, with differences under 50% off and 85% right in sign). RPBE met it. Trends between faces are barely tested. No measured case had a halogen, a precursor or a large ligand, or was on Mo or a silicide.", "In all 26 whole reactions that were checked against tabulated enthalpies (of metal halides, carbonyls and RuO₄), all four methods put the way from the gaseous precursor to the film too far uphill, by a mean 1.6 to 1.9 eV a molecule (47% to 57% of the mean size). Their spread doesn't show this error, and how it's shared among the steps is unknown.", "A random 162 steps were searched again on PET-MAD alone, about three times as hard and from another seed. In rev-vdW-DF2 its top was over 0.1 eV lower (about 14% of a typical barrier) in 24, and that much higher in 11. Only 10 of the lower ones were converged saddles that lead to the products, and those were at most 0.5 eV lower.", "As a test of the program alone, VASP made r²SCAN+rVV10 single points on the same structures for 1099 steps of smaller fragments without spin. Its barriers differed from our DFT code's by a mean 0.004 eV (0.6% of their mean size), and by at most 0.03."], "outcome": "The top is a saddle that was converged on DFT's forces, with a negative curvature along its mode. DFT relaxations from its two sides gave the structures before and after it. Those could stop at 0.05 eV/Å, so either may be a shelf and no true minimum.", "top_above_the_reactants_eV": {"rev-vdW-DF2": 0.25, "r²SCAN+rVV10": 0.5, "optB88-vdW": 0.23, "RPBE": -0.19, "range": "0.69 eV, 236% of their mean size (0.27 eV without RPBE)"}, "top_above_the_free_molecule_eV": {"rev-vdW-DF2": -0.74, "r²SCAN+rVV10": -0.64, "optB88-vdW": -0.93, "RPBE": 1.11, "range": "2.04 eV, 239% of their mean size (0.29 eV without RPBE)", "signs": "differ, but only by RPBE's"}, "reaction_energy_eV": {"rev-vdW-DF2": -0.14, "r²SCAN+rVV10": -0.11, "optB88-vdW": -0.01, "RPBE": -0.82, "range": "0.81 eV, 300% of their mean size (0.13 eV without RPBE)", "signs": "too near zero to tell"}, "rates": {"about": "By transition-state theory, at kT/h over the highest in free energy of the top and the two sides, with no tunnelling, diffusion or count of equivalent paths. Where two fragments meet, a constant is per site, and is to be multiplied by both coverages. The adsorbate's atoms vibrate harmonically on a rigid slab, with imaginary modes and those under 50 cm⁻¹ raised to that, which understates the entropy of what is loosely bound.", "°C": [200, 300, 400], "forward": {"rev-vdW-DF2_zero_point_change_to_the_top_eV": 0.02, "rev-vdW-DF2_prefactor_over_the_top_at_300_°C_per_s": "5.8e+13", "log10_rate_constant_per_s": {"rev-vdW-DF2": [10.8, 11.4, 11.8], "r²SCAN+rVV10": [8.2, 9.2, 10.0], "optB88-vdW": [11.0, 11.5, 11.9], "RPBE": [13.0, 13.1, 13.1], "range": [4.8, 3.9, 3.1], "range_without_RPBE": [2.8, 2.3, 1.9]}}, "backward": {"rev-vdW-DF2_zero_point_change_to_the_top_eV": 0.0, "rev-vdW-DF2_prefactor_over_the_top_at_300_°C_per_s": "6.5e+11", "log10_rate_constant_per_s": {"rev-vdW-DF2": [7.6, 8.4, 8.9], "r²SCAN+rVV10": [5.4, 6.5, 7.3], "optB88-vdW": [9.1, 9.6, 9.9], "RPBE": [2.5, 4.0, 5.1], "range": [6.6, 5.6, 4.8], "range_without_RPBE": [3.7, 3.1, 2.6]}}, "from_the_gas": {"about": "Of an ideal gas that is trapped at every collision, and then either leaves or takes this step, on 15 sites a nm².", "collisions_per_site_and_s_at_10_Pa": [5700.0, 5200.0, 4800.0], "log10_chance_per_collision": {"rev-vdW-DF2": [-0.8, -1.9, -2.8], "r²SCAN+rVV10": [-1.8, -2.8, -3.5], "optB88-vdW": [0.0, -0.4, -1.3], "RPBE": [-22.9, -20.4, -18.5], "range": [22.9, 20.0, 17.2], "range_without_RPBE": [1.8, 2.4, 2.2]}}}, "in_rev-vdW-DF2": {"apart": {"Al(iPr-amd)(CH3)2*": "C to 1 Al; N to 1 Al (×2)", "Al(CH3)2*": "Al to 4 Al and 1 Cu; C to 1 Al", "iPr-amd*": "N to 1 Al (×2)"}, "along_the_path": {"before": {"eV_against_the_top_on_the_structures_mesh": -0.06, "parting_Al1–N15_Å": 2.2, "bonded": "Al to 1 Al; N to 1 Al (×2)"}, "top": {"eV_against_the_top_on_the_structures_mesh": 0.0, "parting_Al1–N15_Å": 2.88, "bonded": "Al to 1 Al; N to 1 Al (×2)"}, "after": {"eV_against_the_top_on_the_structures_mesh": -0.28, "parting_Al1–N15_Å": 4.29, "bonded": "Al to 3 Al; N to 1 Al (×2)"}}, "at_the_top": {"bonds_to_the_slab_Å": {"Al1–Al(s)": [2.58], "N15–Al(s)": [2.02], "N26–Al(s)": [1.97]}, "own_bonds_Å": {"Al1–C2": 1.99, "Al1–C6": 1.99, "C10–C14": 1.51, "C14–N15": 1.37, "N15–C16": 1.51, "C16–C18": 1.52, "C16–C22": 1.53, "C14–N26": 1.33, "N26–C27": 1.5, "C27–C29": 1.53, "C27–C33": 1.53}, "bader_charge_e": "not given, as its basins were doubtful", "work_function_eV": {"clean": 4.06, "with_it": 3.47}, "largest_move_of_a_slab_atom_Å": 0.59, "wavenumbers_cm-1": "56i 44 56 67 83 92 104 111 117 125 133 147 152 161 168 179 183 193 204 218 231 244 257 273 297 311 356 389 415 440 455 494 503 546 551 571 588 617 637 674 699 773 815 862 896 898 907 929 930 991 1000 1010 1090 1108 1117 1122 1151 1164 1166 1169 1282 1288 1300 1339 1343 1349 1351 1357 1362 1371 1382 1391 1397 1402 1418 1421 1425 1426 1433 1435 1445 1448 1450 1463 1494 2799 2899 2912 2914 2922 2938 2944 2966 2969 2973 2975 2981 2982 2998 3000 3004 3005 3013 3018 3019 3024 3028 3139", "structure_Å": "Al1 0.00 0.00 2.74; C2 -1.85 -0.46 3.31; H3 -2.39 0.50 3.41; H4 -1.88 -0.95 4.30; H5 -2.44 -1.08 2.61; C6 1.06 0.68 4.28; H7 2.00 1.18 4.00; H8 0.43 1.43 4.80; H9 1.30 -0.10 5.02; C10 -0.16 -3.32 4.55; H11 0.54 -4.05 4.97; H12 -1.16 -3.58 4.87; H13 0.08 -2.34 4.99; C14 -0.07 -3.23 3.04; N15 1.05 -2.67 2.48; C16 2.25 -2.65 3.39; H17 1.91 -2.34 4.39; C18 3.32 -1.65 3.00; H19 2.91 -0.65 2.82; H20 4.06 -1.58 3.82; H21 3.88 -1.98 2.10; C22 2.86 -4.05 3.50; H23 2.12 -4.83 3.73; H24 3.35 -4.33 2.55; H25 3.64 -4.07 4.28; N26 -1.09 -3.67 2.30; C27 -2.17 -4.54 2.86; H28 -2.67 -4.91 1.94; C29 -1.65 -5.81 3.54; H30 -2.48 -6.54 3.60; H31 -0.85 -6.26 2.94; H32 -1.29 -5.65 4.57; C33 -3.29 -3.83 3.63; H34 -3.67 -2.97 3.04; H35 -4.12 -4.53 3.76; H36 -3.01 -3.45 4.62; Al(s) 0.78 0.27 0.30; Al(s) 1.37 -2.78 0.48; Al(s) -1.46 -3.46 0.37"}}, "notes": ["Whatever has over nine atoms other than H is in a wider cell than the rest. Each energy is taken against its own cell's clean slab.", "In RPBE the reactant lies above the free molecule at this structure, so that method's rates here mean little.", "No barrier was sought between the gas and its adsorbed state.", "In RPBE the top lies below the reactants or the products, so the barrier is only the rise to the higher of those."], "run_times": ["a search for a fragment's poses with the learned potential PET-MAD (146 atoms): 2,416 s on 16 vCPUs (Intel Xeon).", "a search for a step's saddles with the learned potential PET-MAD (146 atoms): 1,371 s on 16 vCPUs (Intel Xeon).", "rev-vdW-DF2 search for a saddle and its ends in our DFT code, with the learned potential PET-MAD choosing the steps, 2 runs (146 atoms): 858 to 2,168 s each on 16 vCPUs (Intel Xeon).", "rev-vdW-DF2 relaxation of a slab in our DFT code (110 atoms): 31 s on 16 vCPUs (AMD EPYC).", "rev-vdW-DF2 single point on a slab in our DFT code, with a search for lower electronic states, 3 runs (110 to 146 atoms): 31 to 241 s each on 16 vCPUs (AMD EPYC).", "r²SCAN+rVV10 single point on a slab in our DFT code, with a search for lower electronic states, 2 runs (110 to 146 atoms): 165 to 349 s each on 16 vCPUs (AMD EPYC, Intel Xeon).", "optB88-vdW single point on a slab in our DFT code, with a search for lower electronic states, 2 runs (110 to 146 atoms): 66 to 79 s each on 16 vCPUs (AMD EPYC).", "RPBE single point on a slab in our DFT code, with a search for lower electronic states, 2 runs (110 to 146 atoms): 41 to 137 s each on 16 vCPUs (AMD EPYC, Intel Xeon).", "searches for saddles and their ends with a learned potential, and not DFT (146 atoms): 31 s on one shared H100.", "rev-vdW-DF2 force constants of an adsorbate by finite differences in our DFT code, 6 runs (146 atoms): 851 to 1,482 s each on 16 vCPUs (AMD EPYC, Intel Xeon)."]}